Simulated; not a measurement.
{"material": "amorphous Hf₀.₆Ta₀.₄O₁.₆N₀.₄ on 4H-SiC", "family": "amorphous insulators on GaN and silicon carbide", "design": {"channel": "4H-SiC", "host": "Hf", "guest": "Ta", "share": 0.4, "nitrogen": 0.2}, "what": "one cell of amorphous Hf₀.₆Ta₀.₄O₁.₆N₀.₄", "formula": "Hf21Ta14N14O56", "method": "Quenched from the melt with the learned potential PET-MAD, which also gave the vibrations, and relaxed with its cell in r²SCAN (our DFT code). The gap with vibrations is from one snapshot, so its difference from the gap at rest is noisy. A gap is at Γ. It passes over one filled level for every 20 anions, and up to as many empty ones that are spread over fewer than ten atoms. The optical permittivity is from r²SCAN in VASP.", "check_against_measurements": {"summary": "Barriers for holes were compared with 18 photoemission values from three groups, mostly of simple oxides on GaN. A change of insulator within one group's values was 0.63 eV off, against 1.03 eV for predicting no change, but among the metal oxides alone it was hardly better than predicting no change. Barriers for electrons failed the same check (1.6 eV off, no better than no change), and oxynitrides, the interface's own dipole and the other properties are unchecked.", "properties": {"barrier for holes": {"bar": "missed, with an error in a change of 0.63 eV, where 0.5 was allowed and predicting no change gives 1.03", "least_change_taken_as_resolved": "0.65 eV"}}, "failed": {"barrier for electrons": "an error in a change of 1.63 eV, against a bar of 0.50 and 1.60 for predicting no change"}}, "known_limit": "Against 12 measured cases on GaN and SiC, ten of this method's conduction edges were within about 0.8 eV, as often high as low. MgO's was about 3 eV too low, and that of an oxide of Al and Ti 1.5 eV too high. So a change in the barrier for electrons between insulators was no better than predicting none.", "caveats": ["By our own rule, a cell is partly crystallised if its cations' strongest Bragg peak is over half a perfect crystal's. Glassy ones have 0.15 to 0.4 of it, and some lie between.", "The hybrid's gaps of these glasses can miss those of real films by about 2 eV either way. Silica's is 9.9 eV against a measured 8.9 (Afanas'ev and Stesmans, 2000), and MgO's barriers on GaN are 2.3 eV for holes and 0.1 for electrons, against a measured 1.2 and 2.8 (Supardan and colleagues, 2019)."], "quench_ps": 13.8, "partly_crystallised": false, "density_g_cm3": 8.478, "optical_permittivity_zz": 4.764, "gap_ev": {"r2scan": 3.139, "hse06": 3.988, "dielectric_dependent_pbe0": 4.419, "dielectric_dependent_pbe0_with_vibrations": 4.159}, "cations": {"Hf": {"anions_around": 6.143, "median_bond_angstrom": 2.111}, "Ta": {"anions_around": 5.5, "median_bond_angstrom": 1.983}}, "largest_force_left_ev_angstrom": 0.027, "structure_from_learned_potential": {"lattice_angstrom": [[11.301, 0.0, 0.0], [0.0, 11.301, 0.0], [0.0, 0.0, 11.301]], "sites_fractional": [["O", 0.0169, 0.2483, 0.2146], ["Hf", 0.3421, 0.3365, 0.5488], ["Hf", 0.1172, 0.6702, 0.2244], ["O", 0.1101, 0.331, 0.966], ["Hf", 0.4498, 0.5802, 0.1614], ["O", 0.844, 0.9602, 0.5559], ["N", 0.4212, 0.4091, 0.1035], ["Hf", 0.7559, 0.2308, 0.8716], ["O", 0.6869, 0.2986, 0.7144], ["O", 0.2258, 0.0435, 0.1693], ["Hf", 0.949, 0.0625, 0.6655], ["O", 0.1802, 0.8014, 0.3187], ["O", 0.934, 0.6803, 0.2236], ["Hf", 0.7989, 0.7489, 0.8609], ["O", 0.2704, 0.5839, 0.1655], ["O", 0.7114, 0.1173, 0.0184], ["O", 0.9674, 0.0094, 0.1314], ["O", 0.4613, 0.8869, 0.3388], ["O", 0.5856, 0.9613, 0.1481], ["Hf", 0.3986, 0.988, 0.189], ["N", 0.5096, 0.6467, 0.9971], ["O", 0.4143, 0.8312, 0.0953], ["Hf", 0.1373, 0.8844, 0.4673], ["O", 0.7337, 0.686, 0.0151], ["O", 0.3005, 0.9495, 0.5348], ["N", 0.6283, 0.5092, 0.1559], ["O", 0.8953, 0.3831, 0.8699], ["Ta", 0.0758, 0.0873, 0.2216], ["O", 0.2219, 0.3091, 0.6813], ["O", 0.0719, 0.4752, 0.1494], ["O", 0.8592, 0.6231, 0.5992], ["Ta", 0.9005, 0.5126, 0.7596], ["Ta", 0.6493, 0.5164, 0.987], ["Ta", 0.1204, 0.6927, 0.9086], ["N", 0.2433, 0.5721, 0.9098], ["O", 0.0729, 0.0293, 0.3741], ["O", 0.075, 0.07, 0.9048], ["O", 0.2823, 0.0735, 0.7909], ["Ta", 0.5543, 0.847, 0.717], ["O", 0.4451, 0.3605, 0.3947], ["Hf", 0.1043, 0.3847, 0.3086], ["O", 0.5391, 0.8306, 0.544], ["O", 0.4816, 0.3507, 0.6663], ["N", 0.4589, 0.144, 0.1019], ["N", 0.5116, 0.0011, 0.6961], ["O", 0.4094, 0.1674, 0.5714], ["Ta", 0.7693, 0.1567, 0.4466], ["Hf", 0.5651, 0.7488, 0.3772], ["O", 0.664, 0.3458, 0.9803], ["O", 0.7369, 0.8025, 0.6972], ["Ta", 0.1742, 0.5926, 0.5463], ["Hf", 0.9567, 0.3665, 0.0443], ["N", 0.6341, 0.1161, 0.5343], ["O", 0.7516, 0.0856, 0.2964], ["Ta", 0.9259, 0.0404, 0.9559], ["Ta", 0.6087, 0.4757, 0.6901], ["O", 0.4002, 0.7957, 0.7771], ["Hf", 0.4817, 0.2818, 0.9747], ["O", 0.1722, 0.825, 0.8324], ["O", 0.4955, 0.5918, 0.3394], ["Ta", 0.5779, 0.8083, 0.0591], ["Ta", 0.6408, 0.1263, 0.1633], ["O", 0.2028, 0.7501, 0.5879], ["N", 0.9628, 0.6499, 0.846], ["O", 0.3182, 0.3002, 0.9196], ["Ta", 0.8368, 0.7921, 0.5452], ["Hf", 0.2644, 0.9221, 0.7164], ["O", 0.1059, 0.7416, 0.0625], ["N", 0.7356, 0.552, 0.8047], ["Hf", 0.6107, 0.428, 0.3386], ["O", 0.8962, 0.2082, 0.0076], ["O", 0.8892, 0.8755, 0.9375], ["Hf", 0.4126, 0.264, 0.2432], ["Hf", 0.2422, 0.4301, 0.0499], ["O", 0.2415, 0.3166, 0.211], ["Hf", 0.8272, 0.48, 0.4928], ["Hf", 0.4621, 0.0045, 0.4896], ["Hf", 0.0534, 0.3304, 0.5897], ["O", 0.88, 0.3878, 0.6368], ["O", 0.7726, 0.5345, 0.3285], ["N", 0.6405, 0.7396, 0.2058], ["O", 0.5142, 0.4605, 0.8689], ["Hf", 0.1832, 0.2121, 0.8311], ["O", 0.9898, 0.7841, 0.4824], ["N", 0.6024, 0.2774, 0.2316], ["Ta", 0.5509, 0.1832, 0.675], ["N", 0.8401, 0.0799, 0.8093], ["N", 0.071, 0.5096, 0.6465], ["O", 0.6246, 0.8404, 0.8892], ["O", 0.5647, 0.1783, 0.847], ["Hf", 0.4122, 0.6159, 0.8493], ["O", 0.5193, 0.6202, 0.7031], ["O", 0.0346, 0.2109, 0.7216], ["O", 0.0942, 0.9626, 0.641], ["O", 0.7379, 0.7651, 0.4223], ["O", 0.4126, 0.1023, 0.3368], ["O", 0.1357, 0.5589, 0.3794], ["O", 0.3164, 0.5158, 0.5661], ["Ta", 0.7832, 0.6246, 0.1854], ["O", 0.9189, 0.176, 0.528], ["O", 0.9724, 0.3918, 0.4266], ["O", 0.8351, 0.5014, 0.0691], ["O", 0.1848, 0.312, 0.4547], ["O", 0.7461, 0.3166, 0.4155], ["N", 0.6475, 0.4884, 0.5299]]}, "structure_after_r2scan": {"lattice_angstrom": [[11.477, 0.245, -0.093], [0.245, 11.176, 0.0], [-0.093, 0.0, 11.266]], "sites_fractional": [["O", 0.0225, 0.2467, 0.2094], ["Hf", 0.3408, 0.3451, 0.5458], ["Hf", 0.1117, 0.6706, 0.2229], ["O", 0.1097, 0.3318, 0.9616], ["Hf", 0.4402, 0.5917, 0.1581], ["O", 0.8527, 0.9574, 0.5541], ["N", 0.4177, 0.414, 0.1016], ["Hf", 0.7545, 0.2318, 0.8733], ["O", 0.6867, 0.3007, 0.7131], ["O", 0.229, 0.0374, 0.1698], ["Hf", 0.9508, 0.0674, 0.6641], ["O", 0.1733, 0.7967, 0.3247], ["O", 0.9301, 0.6798, 0.2225], ["Hf", 0.8001, 0.7511, 0.8664], ["O", 0.2646, 0.5854, 0.1672], ["O", 0.7127, 0.1152, 0.0177], ["O", 0.975, 0.0028, 0.1327], ["O", 0.4757, 0.8934, 0.3419], ["O", 0.5822, 0.9606, 0.1386], ["Hf", 0.402, 0.9892, 0.1915], ["N", 0.5076, 0.6504, 0.9937], ["O", 0.4213, 0.8166, 0.1191], ["Hf", 0.1378, 0.885, 0.4731], ["O", 0.7303, 0.6851, 0.0172], ["O", 0.3001, 0.9494, 0.5343], ["N", 0.6217, 0.5112, 0.1562], ["O", 0.8889, 0.3763, 0.871], ["Ta", 0.0802, 0.0823, 0.2212], ["O", 0.2258, 0.3126, 0.6797], ["O", 0.0699, 0.477, 0.1453], ["O", 0.8533, 0.6147, 0.6], ["Ta", 0.8927, 0.5092, 0.7604], ["Ta", 0.6452, 0.516, 0.9904], ["Ta", 0.1144, 0.6938, 0.9067], ["N", 0.2431, 0.5757, 0.9103], ["O", 0.0734, 0.0306, 0.3761], ["O", 0.0803, 0.0729, 0.9096], ["O", 0.2822, 0.0687, 0.7918], ["Ta", 0.5571, 0.8465, 0.7195], ["O", 0.4451, 0.3669, 0.3928], ["Hf", 0.1035, 0.3846, 0.3059], ["O", 0.5409, 0.8249, 0.5475], ["O", 0.4817, 0.3576, 0.6602], ["N", 0.4596, 0.1468, 0.1028], ["N", 0.5167, 0.0035, 0.6932], ["O", 0.4103, 0.1714, 0.5718], ["Ta", 0.7681, 0.1486, 0.4443], ["Hf", 0.5745, 0.7487, 0.3809], ["O", 0.6594, 0.3438, 0.9834], ["O", 0.7429, 0.8055, 0.6987], ["Ta", 0.1573, 0.6049, 0.5421], ["Hf", 0.9593, 0.3625, 0.0429], ["N", 0.6352, 0.1172, 0.5325], ["O", 0.7506, 0.0755, 0.294], ["Ta", 0.9355, 0.0398, 0.9567], ["Ta", 0.6066, 0.4784, 0.687], ["O", 0.4031, 0.8034, 0.7823], ["Hf", 0.4802, 0.2847, 0.974], ["O", 0.1656, 0.8251, 0.8309], ["O", 0.4938, 0.6019, 0.3336], ["Ta", 0.5819, 0.8045, 0.0619], ["Ta", 0.6415, 0.1235, 0.161], ["O", 0.2104, 0.7541, 0.5976], ["N", 0.9593, 0.6415, 0.8491], ["O", 0.3178, 0.3023, 0.9177], ["Ta", 0.8444, 0.787, 0.5513], ["Hf", 0.2624, 0.9155, 0.7175], ["O", 0.1008, 0.7433, 0.0605], ["N", 0.7325, 0.5529, 0.8025], ["Hf", 0.6073, 0.4288, 0.3345], ["O", 0.8952, 0.2042, 0.0135], ["O", 0.8966, 0.8732, 0.9344], ["Hf", 0.4114, 0.2683, 0.2434], ["Hf", 0.2398, 0.4315, 0.0482], ["O", 0.2416, 0.3189, 0.2078], ["Hf", 0.8241, 0.4685, 0.4919], ["Hf", 0.4587, 0.005, 0.4939], ["Hf", 0.0609, 0.3335, 0.5865], ["O", 0.8878, 0.3828, 0.6375], ["O", 0.7682, 0.5344, 0.3304], ["N", 0.6504, 0.7435, 0.2101], ["O", 0.5123, 0.4625, 0.8675], ["Hf", 0.1875, 0.2139, 0.8284], ["O", 0.0041, 0.7637, 0.5016], ["N", 0.6002, 0.2754, 0.2323], ["Ta", 0.5527, 0.1863, 0.6717], ["N", 0.8478, 0.0837, 0.8095], ["N", 0.0686, 0.5131, 0.6428], ["O", 0.6262, 0.8409, 0.8901], ["O", 0.5663, 0.1817, 0.844], ["Hf", 0.4079, 0.6186, 0.8473], ["O", 0.5133, 0.6238, 0.7018], ["O", 0.0441, 0.2095, 0.715], ["O", 0.0941, 0.964, 0.6401], ["O", 0.7461, 0.7682, 0.4272], ["O", 0.4078, 0.1055, 0.337], ["O", 0.1256, 0.5575, 0.375], ["O", 0.3003, 0.5221, 0.5572], ["Ta", 0.7845, 0.6217, 0.1882], ["O", 0.9138, 0.1744, 0.5244], ["O", 0.9722, 0.3883, 0.4222], ["O", 0.8293, 0.4936, 0.0728], ["O", 0.1883, 0.3104, 0.4509], ["O", 0.7459, 0.3129, 0.413], ["N", 0.6452, 0.4923, 0.5278]]}, "run_times": ["r²SCAN and HSE06 on the channel's crystal in our DFT code (8 atoms): 8 s on 16 vCPUs (Intel Xeon).", "melt, quench and vibrations of the glass with PET-MAD, 6 runs (105 atoms): 823 to 2,530 s each on 4 vCPUs (AMD EPYC, Intel Xeon).", "r²SCAN relaxation of the glass in our DFT code, 6 runs (105 atoms): 211 to 1,931 s each on 16 vCPUs (AMD EPYC, Intel Xeon).", "levels of the glass in our DFT code, once with HSE06 and twice with dielectric-dependent PBE0, 6 runs (105 atoms): 334 to 1,585 s each on 16 vCPUs (AMD EPYC, Intel Xeon).", "melt and quench of the insulator on the channel with PET-MAD, 10 runs (275 atoms): 634 to 3,030 s each on 16 vCPUs (AMD EPYC, Intel Xeon).", "r²SCAN relaxation of the stack in our DFT code, 10 runs (371 atoms): 247 to 901 s each on 16 vCPUs (AMD EPYC, Intel Xeon)."]}